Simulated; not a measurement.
{"formula": "Gd3OsO7", "space_group": "Amm2", "property": "Mössbauer parameters", "of": {"nucleus": "189Os"}, "method": {"name": "r²SCAN", "program": "dft", "known_error": "These runs use the DFT code's usual PAW data, as the ground state did."}, "notes": ["The parameters are for atoms at rest. Velocities are for the γ ray of 36.2 keV. The coupling is eQVzz, for the ground level's tabulated quadrupole moment Q of +860 mb (Stone, IAEA, INDC(NDS)-0833, 2021).", "The hyperfine field rests on the calculated magnetic order, leaves out its orbital and dipolar parts, which can be as large, and isn't given as a value. It has hardly been tested at this nucleus, and may be several times off.", "The isomer shift is against a source of ¹⁸⁹Ir, from the density at the nucleus by a straight line that is fitted to the measured shifts of 5 sites. So few sites, none of them in an alloy, make the known error itself unsure, and three of them are complex ions, which we calculated in salts of our own choice. We haven't compared this nucleus's calculated couplings with measured ones.", "Spin–orbit coupling is left out, which can move the gradients at and beside Gd and Os. In our tests it moved some heavy elements' by next to nothing, and Bi's in Bi₂Se₃ by over half.", "The gradients are those of the magnetic state, whose order, uneven filling of the orbitals or slight distortion can give a site a gradient or an asymmetry that the structure's symmetry forbids.", "The gradient at Os depends on how its open d shell is filled, which spin–orbit coupling, left out here, can change. In our tests on four salts of Fe with nearly degenerate d orbitals, the splittings were mostly 1.6 to 3 times too large.", "The remaining notes are on the crystal's structure and ground state.", "With spin–orbit coupling a gap in r²SCAN is usually too narrow, so it needn't be nearer the real one than the gap without.", "The magnetic orders were compared without spin–orbit coupling, which is strong on Os, and can change which is lowest.", "r²SCAN can choose the wrong magnetic order, or give one to a crystal that really has none."], "caution": "The crystal's structure or ground state is in some doubt; see the notes after the results.", "structure": {"cell": {"a": 7.419, "b": 10.627, "c": 7.418}, "sites": [["Gd", "4c", 0.2484, 0, 0], ["Gd", "4d", 0, 0.2243, 0.3165], ["Gd", "4e", 0.5, 0.2307, 0.7282], ["Os", "4c", 0.251, 0, 0.525], ["O", "2a", 0, 0, 0.4508], ["O", "2b", 0.5, 0, 0.6043], ["O", "4d", 0, 0.1337, 0.0443], ["O", "4e", 0.5, 0.132, 0.9978], ["O", "8f", 0.2148, 0.126, 0.718], ["O", "8f", 0.2869, 0.1283, 0.3416]], "relaxed_in": "r²SCAN", "starting_structure": "a calculated one from the Materials Project"}, "values": {"sites": {"Os": {"isomer_shift_mm_per_s": -0.13, "quadrupole_coupling_mm_per_s": 8.33, "Vzz_1e21_V_per_m2": 11.7, "asymmetry": 0.59, "Vzz_axis": "at 12° to its shortest bond (to O)", "contact_hyperfine_field_T": null}}}, "ground_state": {"method": "r²SCAN", "program": "dft", "energy_above_hull_meV_per_atom": 0, "magnetic_order": "ferrimagnetic", "kind_of_order_is_decided_in_this_method": false}, "notes_on_the_results": {"notes": ["At Os the calculation gives a contact hyperfine field of −104.4 to +104.6 T, counted as positive along the crystal's net spin moment.", "By Löwdin's projections in the DFT code, Os's d orbitals hold 5.70 electrons, and dxy + dx²−y² − (dxz + dyz)/2 − dz² is +0.04, with z along the axis of Vzz. These counts move charge from anions to cations, so they compare only between sites with like neighbours, and to about 0.03 electron. A positive imbalance makes Vzz more positive, but uneven p orbitals, which aren't counted, often outweigh it.", "The remaining notes are on the crystal's structure and ground state.", "The crystal's relaxation began in space group Cmcm with 22 atoms in the primitive cell, and didn't keep that symmetry.", "The magnetic order is undecided, since the lowest states are too close to rank with confidence.", "Without a U, the gap in r²SCAN of a compound with moments on an open d shell can be several times too narrow."]}, "run_times": {"this_property": ["r²SCAN single point with electric field gradients (22 atoms, 144 k-points, spin-polarised): 3.2 min on 16 vCPUs (Intel Xeon).", "r²SCAN single point (22 atoms, 144 k-points, spin-polarised): 4.2 min on 16 vCPUs (AMD EPYC).", "Together these used 2.0 vCPU-hours."]}}